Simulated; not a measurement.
{"formula": "CuMgPt2O6", "space_group": "Cmmm", "property": "magnetic ordering temperature, exchange couplings and magnons", "method": {"name": "r²SCAN+U (U = 3 eV on Cu) fit to collinear orders' energies, with a classical Monte Carlo", "program": "The DFT code and UppASD 6.0.2", "known_error": "Our tests had too few crystals with such spins to give its error."}, "notes": ["The couplings are from the energies of collinear orders, with the relaxed crystal held. 16 runs were made, in cells of up to 40 atoms. The k-meshes have 24 to 48 points.", "The magnons are from linear spin-wave theory without anisotropy.", "Without a U, this fit gave KCuF₃ five times its measured temperature, so with spins on Cu its temperatures may be far too high.", "The Curie–Weiss temperature is much rougher than an ordering temperature, and can have the wrong sign where couplings compete.", "A coupling's neighbours are the number of such pairs that an atom of its first site has, on average.", "With the same couplings, quantum spins S would have mean-field and Curie–Weiss temperatures (S + 1)/S times as large as these classical ones.", "With a U the couplings and magnons may still be too strong. Classical spins order too low, which can hide that in the temperature.", "The values leave out spin–orbit coupling.", "The remaining notes are on the crystal's structure and ground state.", "In our tests on ten oxides and oxychlorides of divalent Cu, the gap in r²SCAN with a U missed measured ones by 0.4 eV on average, and was from 1.0 too narrow to 0.4 too wide.", "r²SCAN+U can choose the wrong magnetic order, or give one to a crystal that really has none.", "Where Cu is beyond divalent, the gap and the moments can be false: r²SCAN with a U gave both to LaCuO₃, whose films are paramagnetic metals (Wang et al., arXiv:2504.07369, 2025)."], "caution": "Some of these results are doubtful; see the notes after them.", "structure": {"cell": {"a": 6.982, "b": 9.864, "c": 3.149}, "sites": [["Cu", "2a", 0, 0, 0], ["Mg", "2b", 0.5, 0, 0], ["Pt", "4f", 0.25, 0.25, 0.5], ["O", "4j", 0, 0.3542, 0.5], ["O", "8p", 0.2042, 0.1271, 0]], "relaxed_in": "r²SCAN+U (U = 3 eV on Cu)", "starting_structure": "a guess, made by putting other elements into another crystal's structure, and relaxing or resizing it with learned potentials"}, "values": {"neel_temperature_K": 31, "mean_field_temperature_K": 38, "curie_weiss_temperature_K": 14, "model_keeps_the_order": true, "magnon_bandwidth_meV": 35, "fastest_magnon_speed_km_per_s": 7.4, "slowest_magnon_speed_km_per_s": 4.7, "mean_spins_with_what_they_induce_μB": {"Cu": 1.0}, "chief_couplings": [{"pair": "Cu–Cu", "distance_Å": 3.15, "neighbours": 2, "spins": "opposed", "J_meV": -1.24}, {"pair": "Cu–Cu", "distance_Å": 6.04, "neighbours": 4, "spins": "opposed", "J_meV": -0.15}, {"pair": "Cu–Cu", "distance_Å": 6.3, "neighbours": 2, "spins": "parallel", "J_meV": -0.25}, {"pair": "Cu–Cu", "distance_Å": 6.81, "neighbours": 8, "spins": "parallel", "J_meV": 0.91}]}, "ground_state": {"method": "r²SCAN+U", "program": "dft", "energy_above_hull_meV_per_atom": 0, "magnetic_order": "antiferromagnetic"}, "notes_on_the_results": {"notes": ["They are fitted to E = −Σ J e·e over pairs of unit vectors, so a positive J favours parallel spins. There are 5 couplings, out to 7.0 Å, which take in those of longer bonds. Of the couplings, 1 is too small to tell from none, and taken as none. The fit misses the energies by 0.16 meV per spin, where those energies span 9.9 meV per spin. So large a misfit could hide weak couplings that matter, so the results are rough.", "All of one atom's couplings add up to: Cu +9.90 meV. In such a sum each counts as positive where it favours this order. In the model, parallel spins lie 3.1 meV per spin above this order, with the structure held.", "In the model this order is stable against every small turn, so no spiral, canting or other order lies lower."]}, "run_times": {"this_property": ["r²SCAN+U single point, 10 runs (20 atoms, 48 k-points, spin-polarised): 19 to 23 s each on 4 vCPUs (AMD EPYC), summing to 3.5 min.", "r²SCAN+U single point, 6 runs (40 atoms, spin-polarised): from 13 s (24 k-points) to 23 s (30 k-points) on 16 vCPUs (AMD EPYC), summing to 98 s.", "UppASD, classical Heisenberg Monte Carlo temperature scan with the model's ground state and spin waves (2 spins and 16 couplings per cell, supercells of some thousands of spins): 22 s on 16 vCPUs (AMD EPYC).", "Together these used 46 vCPU-minutes."]}}